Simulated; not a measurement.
{"material": "Al(001) on Hf-ended SrHfO₃(101) (orthorhombic perovskite structure)", "family": "metal films on ceramics with which they would react", "design": {"metal": "Al(001)", "substrate": "SrHfO3(101):Hf"}, "interface": "Al(001) on Hf-ended SrHfO₃(101) (orthorhombic perovskite structure)", "metal_structure": "fcc", "model": "A clean film on a clean face, at 0 K. It is strained to a common cell with at least six of its atoms to a layer, and never to a smaller one or a multiple of that, even where the two lattices match, so it usually meets the face at many different sites. The work of adhesion is the work to part them, or twice the metal's surface energy if that is less. The contact angle follows from it by the Young–Dupré equation.", "method": "r²SCAN+rVV10 with PAW at 450 eV, in the DFT code. The learned potential PET-MAD searched for the face's reconstruction and the film's placing, and DFT relaxed the lowest that it found, with the ceramic's lower half held and the film's outer layers rigid. There is no dipole correction. Each material's crystal and surface energy, and an insulator's band edges, were calculated once beforehand, and aren't among this design's timed runs.", "check_against_measurements": {"summary": "This method failed its check. On 45 pairs that would react, changes in the work of adhesion were 1.3 J/m² from those of liquid drops, mostly read at second hand, where 0.45 was allowed and predicting none gives 0.94. Under half of the large changes had the right sign. The drops' works were divided by 0.78, for temperature. A real drop lies on the products of its reaction, while this film lies on the unreacted crystal. The angle was not scored, and the height and any barrier are unchecked.", "properties": {}}, "warnings": ["This face's ending names its highest atoms, or an ionic crystal's highest cation, which needn't make up its whole outer plane."], "work_of_adhesion_J_per_m2": 1.41, "work_to_part_J_per_m2": 1.41, "work_to_part_before_sides_relax_J_per_m2": 2.19, "work_to_part_by_PET_MAD_J_per_m2": 1.05, "given_back_as_sides_relax_J_per_m2": {"film": 0.07, "ceramic": 0.71}, "contact_angle_degrees": 80, "metal_surface_energy_J_per_m2": 1.2, "ceramic_surface_energy_mean_of_both_faces_J_per_m2": 1.5, "first_layer_above_highest_ceramic_atom_angstrom": 1.96, "first_layer_to_nearest_ceramic_atom": {"Al–O": {"least_angstrom": 1.85, "mean_angstrom": 2.49, "film_atoms": 8, "film_atoms_near_the_least": 4, "near_means_within_angstrom": 0.35}, "Al–Hf": {"least_angstrom": 3.1, "mean_angstrom": 3.17, "film_atoms": 8, "film_atoms_near_the_least": 8, "near_means_within_angstrom": 0.35}, "Al–Sr": {"least_angstrom": 4.53, "mean_angstrom": 4.81, "film_atoms": 8, "film_atoms_near_the_least": 4, "near_means_within_angstrom": 0.35}}, "in_the_top_angstrom_of_a_cell_of_the_bare_face": "8 O and 4 Hf", "area_angstrom2": 66.4, "film_principal_strains": [0.0223, 0.0201], "angle_as_laid_between_film_shortest_in_plane_bond_and_face_shortest_repeat_degrees": 44.9, "k_mesh": [3, 3, 1], "electron_barrier_with_HSE06_edges_eV": 1.69, "ceramic_HSE06_gap_on_its_mesh_eV": 5.88, "barrier_range_over_the_middle_atoms_eV": 0.2, "barrier_definition": "The bulk's HSE06 conduction edge, lined up on the electrostatic potential at the slab's middle atoms, less the slab's r²SCAN+rVV10 Fermi level. The range is the span of those atoms' line-ups. That span is between single sites of a thin, relaxed slab, and isn't the mean's error. In 173 test designs the innermost atoms alone moved the mean by at most about 0.25 eV.", "bulk_HSE06_and_r2SCAN_edges_seconds_on_16_CPUs": 79, "crystals": ["SrHfO₃ is indexed in Pnma, with a = 5.781 Å, b = 8.139 Å, c = 5.754 Å, as DFT relaxed it. It started from the Materials Project's entry mp-3378, which PET-MAD relaxed first."], "registry": "Every atom of the first layer ends atop one O of the ceramic, within 0.08 Å sideways.", "structure_relaxed_by_PET_MAD": {"cell_angstrom": [[0.0, -8.139, 0.0], [8.156, 0.0, 0.0], [0.0, 0.0, 29.611]], "elements": ["O", "O", "O", "O", "Hf", "Hf", "Hf", "Hf", "O", "O", "O", "O", "Sr", "Sr", "O", "O", "O", "O", "Sr", "Sr", "O", "O", "O", "O", "Hf", "Hf", "Hf", "Hf", "O", "O", "O", "O", "Sr", "Sr", "O", "O", "O", "O", "Sr", "Sr", "O", "O", "O", "O", "Hf", "Hf", "Hf", "Hf", "O", "O", "O", "O", "Sr", "Sr", "O", "O", "O", "O", "Sr", "Sr", "Al", "Al", "Al", "Al", "Al", "Al", "Al", "Al", "Al", "Al", "Al", "Al", "Al", "Al", "Al", "Al", "Al", "Al", "Al", "Al", "Al", "Al", "Al", "Al", "Al", "Al", "Al", "Al", "Al", "Al", "Al", "Al"], "positions_angstrom": [[2.024, -2.037, 16.15], [4.108, -4.124, 16.132], [4.108, -8.089, 16.133], [6.282, -6.106, 16.064], [1.994, 0.052, 15.659], [6.224, -8.233, 15.657], [6.223, -3.979, 15.656], [1.994, -4.125, 15.66], [6.093, -2.036, 15.112], [0.034, -0.061, 15.157], [0.033, -4.011, 15.157], [2.02, -6.106, 15.159], [4.054, -6.107, 13.723], [-0.105, -6.106, 13.696], [2.4, -3.73, 13.715], [2.401, -0.342, 13.715], [5.834, -7.799, 13.704], [5.831, -4.412, 13.704], [0.15, -2.036, 13.572], [4.215, -2.036, 13.514], [6.341, -2.035, 11.995], [0.044, -4.31, 11.904], [0.044, -7.902, 11.904], [2.364, -6.105, 11.888], [6.165, -0.012, 11.606], [2.081, -0.002, 11.612], [2.081, -4.068, 11.612], [6.165, -4.059, 11.606], [1.784, -2.035, 11.414], [4.122, -0.26, 11.393], [4.122, -3.811, 11.393], [5.978, -6.105, 11.315], [8.139, -6.105, 9.743], [4.013, -6.105, 9.701], [6.409, -3.755, 9.592], [6.409, -0.316, 9.592], [1.866, -7.838, 9.585], [1.866, -4.372, 9.586], [4.247, -2.035, 9.549], [0.141, -2.035, 9.475], [2.399, -2.035, 7.832], [4.136, -4.447, 7.738], [4.136, -7.763, 7.739], [6.572, -6.105, 7.79], [2.1, -8.119, 7.498], [2.1, -4.092, 7.498], [6.171, -0.013, 7.513], [6.171, -4.058, 7.513], [5.749, -2.035, 7.35], [0.062, -0.373, 7.348], [0.062, -3.698, 7.348], [1.788, -6.105, 7.154], [4.154, -6.105, 5.717], [7.92, -6.105, 5.688], [2.281, -3.724, 5.5], [2.281, -0.348, 5.5], [6.045, -7.808, 5.519], [6.045, -4.402, 5.519], [0.37, -2.035, 5.574], [4.061, -2.036, 5.59], [1.974, -6.11, 18.246], [0.041, -4.077, 18.272], [6.316, -6.107, 17.946], [4.132, -4.097, 17.997], [1.958, -2.039, 18.016], [0.036, -8.14, 18.273], [6.252, -2.042, 18.226], [4.137, -8.118, 17.997], [2.121, -8.152, 20.148], [0.03, -6.105, 20.175], [6.137, -8.133, 20.151], [4.177, -6.105, 19.958], [2.121, -4.06, 20.147], [0.059, -2.035, 20.167], [6.138, -4.079, 20.152], [4.084, -2.036, 19.952], [2.09, -6.104, 22.116], [0.05, -4.069, 22.116], [6.168, -6.104, 22.116], [4.128, -4.069, 22.116], [2.09, -2.034, 22.116], [0.05, -8.138, 22.116], [6.168, -2.034, 22.116], [4.128, -8.138, 22.116], [2.09, -8.139, 24.111], [0.05, -6.104, 24.111], [6.168, -8.139, 24.111], [4.128, -6.104, 24.111], [2.09, -4.069, 24.111], [0.05, -2.034, 24.111], [6.168, -4.069, 24.111], [4.128, -2.034, 24.111]]}, "structure_relaxed_by_DFT": {"cell_angstrom": [[0.0, -8.139, 0.0], [8.156, 0.0, 0.0], [0.0, 0.0, 29.611]], "elements": ["O", "O", "O", "O", "Hf", "Hf", "Hf", "Hf", "O", "O", "O", "O", "Sr", "Sr", "O", "O", "O", "O", "Sr", "Sr", "O", "O", "O", "O", "Hf", "Hf", "Hf", "Hf", "O", "O", "O", "O", "Sr", "Sr", "O", "O", "O", "O", "Sr", "Sr", "O", "O", "O", "O", "Hf", "Hf", "Hf", "Hf", "O", "O", "O", "O", "Sr", "Sr", "O", "O", "O", "O", "Sr", "Sr", "Al", "Al", "Al", "Al", "Al", "Al", "Al", "Al", "Al", "Al", "Al", "Al", "Al", "Al", "Al", "Al", "Al", "Al", "Al", "Al", "Al", "Al", "Al", "Al", "Al", "Al", "Al", "Al", "Al", "Al", "Al", "Al"], "positions_angstrom": [[2.017, -2.035, 16.112], [4.113, -4.118, 16.051], [4.113, -8.091, 16.051], [6.285, -6.105, 16.011], [1.987, 0.053, 15.638], [6.238, -8.243, 15.641], [6.238, -3.967, 15.641], [1.987, -4.124, 15.638], [6.137, -2.035, 15.06], [0.038, -0.057, 15.103], [0.038, -4.013, 15.103], [2.003, -6.105, 15.134], [4.068, -6.105, 13.766], [-0.124, -6.105, 13.691], [2.402, -3.718, 13.69], [2.402, -0.353, 13.69], [5.835, -7.799, 13.681], [5.835, -4.411, 13.681], [0.168, -2.035, 13.557], [4.224, -2.035, 13.522], [6.364, -2.035, 11.97], [0.051, -4.323, 11.877], [0.051, -7.887, 11.877], [2.394, -6.105, 11.875], [6.167, -0.009, 11.611], [2.091, -0.001, 11.616], [2.091, -4.069, 11.616], [6.166, -4.062, 11.611], [1.79, -2.035, 11.388], [4.129, -0.266, 11.368], [4.129, -3.804, 11.368], [5.981, -6.105, 11.296], [8.139, -6.105, 9.743], [4.013, -6.105, 9.701], [6.409, -3.755, 9.592], [6.409, -0.316, 9.592], [1.866, -7.838, 9.585], [1.866, -4.372, 9.586], [4.247, -2.035, 9.549], [0.141, -2.035, 9.475], [2.399, -2.035, 7.832], [4.136, -4.447, 7.738], [4.136, -7.763, 7.739], [6.572, -6.105, 7.79], [2.1, -8.119, 7.498], [2.1, -4.092, 7.498], [6.171, -0.013, 7.513], [6.171, -4.058, 7.513], [5.749, -2.035, 7.35], [0.062, -0.373, 7.348], [0.062, -3.698, 7.348], [1.788, -6.105, 7.154], [4.154, -6.105, 5.717], [7.92, -6.105, 5.688], [2.281, -3.724, 5.5], [2.281, -0.348, 5.5], [6.045, -7.808, 5.519], [6.045, -4.402, 5.519], [0.37, -2.035, 5.574], [4.061, -2.036, 5.59], [2.003, -6.105, 18.205], [0.04, -4.07, 18.244], [6.311, -6.105, 17.882], [4.131, -4.099, 17.915], [1.978, -2.035, 17.966], [0.04, -8.139, 18.244], [6.216, -2.035, 18.202], [4.131, -8.111, 17.915], [2.123, -8.143, 20.08], [0.032, -6.105, 20.116], [6.122, -8.137, 20.079], [4.161, -6.105, 19.954], [2.123, -4.067, 20.08], [0.051, -2.035, 20.116], [6.122, -4.073, 20.079], [4.088, -2.036, 19.958], [2.083, -6.105, 22.025], [0.044, -4.07, 22.025], [6.161, -6.105, 22.025], [4.122, -4.07, 22.025], [2.083, -2.035, 22.025], [0.044, -8.14, 22.025], [6.161, -2.035, 22.025], [4.122, -8.14, 22.025], [2.083, -8.14, 24.02], [0.044, -6.105, 24.02], [6.161, -8.14, 24.02], [4.122, -6.105, 24.02], [2.083, -4.07, 24.02], [0.044, -2.036, 24.02], [6.161, -4.07, 24.02], [4.122, -2.036, 24.02]]}, "notes_on_the_results": {"warnings": ["By PET-MAD's energies of known phases, these two would react, by 0.11 eV an atom. This is their contact before any new phase has grown."]}, "run_times": ["search of a film's placings with PET-MAD (92 atoms): 86 s on 16 vCPUs (AMD EPYC).", "r²SCAN+rVV10 relaxation of a slab, 5 runs (32 to 92 atoms): 51 to 344 s each on 16 vCPUs (AMD EPYC, Intel Xeon).", "r²SCAN+rVV10 levels of a slab (92 atoms): 96 s on 16 vCPUs (Intel Xeon)."]}